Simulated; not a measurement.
{"formula": "Cs3RhF7", "space_group": "P4/mbm", "property": "orbital make-up of the electronic states", "method": {"name": "r²SCAN, with Löwdin's projections of the states", "program": "our DFT code", "known_error": "In our tests on 61 crystals, our DFT code and VASP agreed within 0.05 eV on a centre and 1 point on a share nine times in ten, but another choice of orbitals often changes a share by 10 to 60% of itself, and typically moves a centre by 0.1 eV, or by 0.3 for an early metal's d and 0.7 for a metal's p."}, "notes": ["Our DFT code projects the states on free atoms' orbitals, made orthogonal by Löwdin's method, and our own script averages over energy, so counts and shares are approximate.", "A shell's centre is the mean energy of the middle 80% of its filled states, over all its element's atoms, and its marks are the means around their 10% and 90% points. Its count includes its share of the bonds, so a formally empty shell has one too.", "What a shell has below the lowest energy that is counted, as in the 2s bands of N, O and F, is left out, so its count can be short.", "Energies are from the valence-band top, and states are counted down to −12 eV, or −17 for Cs 5p. A shell may have gaps between its marks, so its centre is a mean and needn't be a level. Weight in a distant band can pull a mark far out, and the centre too.", "The shares of the highest filled and the lowest empty state are means over any states that are degenerate with them. Those within 0.3 eV can differ, since a flatter band nearby can outweigh that state.", "The rest of the states lies in shells that aren't named, such as most elements' outer s, or in no orbital, as between the atoms. Most metals' empty p shells aren't projected on, so their neighbours' counts and shares take in part of that weight.", "The empty d shell of Cs isn't projected on, so the other atoms' shares take in part of that weight.", "These states are calculated without spin–orbit coupling, which would split Cs 5p.", "The remaining notes are on the crystal's structure and ground state.", "r²SCAN can choose the wrong magnetic order, or give one to a crystal that really has none."], "caution": "The crystal's structure or ground state is in some doubt; see the notes after the results.", "structure": {"cell": {"a": 8.408, "c": 6.33}, "sites": [["Cs", "2a", 0, 0, 0], ["Cs", "4h", 0.188, 0.688, 0.5], ["Rh", "2d", 0, 0.5, 0], ["F", "2b", 0, 0, 0.5], ["F", "4g", 0.1599, 0.6599, 0], ["F", "8k", 0.386, 0.886, 0.2166]], "relaxed_in": "r²SCAN", "starting_structure": "a calculated one from the Alexandria database"}, "values": {"filled_shells": {"Cs 5p": {"electrons_per_atom": 5.9, "centre_eV": -5.94, "lower_mark_eV": -6.6, "upper_mark_eV": -4.7}, "Rh 4d": {"electrons_per_atom": 6.6, "centre_eV": -3.28, "lower_mark_eV": -6.4, "upper_mark_eV": -0.1}, "F 2p": {"electrons_per_atom": 5.6, "centre_eV": -3.11, "lower_mark_eV": -5.7, "upper_mark_eV": -0.5}}, "shares_within_0.3_eV_of_the_valence_band_top_percent": {"F 2p": 54, "Rh 4d": 43, "the rest": 3}, "shares_within_0.3_eV_of_the_conduction_band_bottom_percent": {"Rh 4d": 68, "F 2p": 30, "the rest": 2}, "shares_of_the_highest_filled_state_percent": {"Rh 4d": 60, "F 2p": 38, "the rest": 1}, "shares_of_the_lowest_empty_state_percent": {"Rh 4d": 69, "F 2p": 29, "the rest": 3}, "other_spins_edge_below_the_valence_band_top_eV": 0.25, "other_spins_edge_above_the_conduction_band_bottom_eV": 2.42, "top_and_bottom_have_opposite_spins": false}, "ground_state": {"method": "r²SCAN", "program": "our DFT code", "energy_above_hull_meV_per_atom": 0, "magnetic_order": "ferromagnetic", "kind_of_order_is_decided_in_this_method": false}, "notes_on_the_results": {"notes": ["The highest energy at which Cs 5p holds most of the states is −5.45 eV, with no empty range between that and the next filled states.", "The remaining notes are on the crystal's structure and ground state.", "The magnetic order is undecided, since the lowest states are too close to rank with confidence.", "Without a U, the gap in r²SCAN of a compound with moments on an open d shell can be several times too narrow.", "The ground state leaves out spin–orbit coupling, which is strong on Rh, and can change or remove the moments, and with them the order and any gap."]}, "run_times": {"this_property": ["Our DFT code, r²SCAN single point with density of states (22 atoms, 80 k-points, 441-point k-mesh for the density of states, spin-polarised): 84 s on 16 vCPUs (Intel Xeon)."]}}